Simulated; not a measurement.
{"formula": "Cu2ZnSnSe3S", "space_group": "P1", "property": "surface energy and band edges", "of": {"face": "(0 0 1)", "terminations": ["Zn (out of CuZn), with 2 Se at 1.38 Å beneath it as cut", "Cu (out of CuZn), with SeS at 1.27 Å beneath it as cut"]}, "method": {"name": "r²SCAN on a slab", "program": "dft"}, "notes": ["The cut shares one plane's atoms unevenly between the two sides, and a face that ends in a whole plane can have very different values.", "The cut breaks 6.3 Cu–Se (2.42 to 2.43 Å), 3.2 Zn–S (2.35 Å) and 3.2 Zn–Se (2.47 Å) bonds per nm², for the two new faces together.", "The slab's two sides differ, so its energy and stress are their means, and any pair of numbers is in the order of the terminations.", "The slab is bare and stoichiometric. A learned potential (PET-OMat) chose its cut.", "The values leave out spin–orbit coupling.", "The remaining notes are on the crystal's structure and ground state.", "r²SCAN puts Cu's and Ag's filled d levels too high, so such a compound's gap is typically 0.6 to 1.1 eV too narrow, and can close."], "caution": "Some of these results are doubtful; see the notes after them.", "structure": {"cell": {"a": 5.625, "b": 5.627, "c": 6.872, "alpha": 114.05, "beta": 113.9, "gamma": 90.16}, "sites": [["Cu", "1a", 0, 0, 0], ["Cu", "1a", 0.2953, 0.7635, 0.5282], ["Zn", "1a", 0.5277, 0.4827, 0.0084], ["Sn", "1a", 0.7702, 0.2402, 0.5157], ["Se", "1a", 0.1623, 0.6411, 0.7755], ["Se", "1a", 0.3739, 0.373, 0.2542], ["Se", "1a", 0.9134, 0.8537, 0.2547], ["S", "1a", 0.6448, 0.1129, 0.7714]], "relaxed_in": "r²SCAN", "starting_structure": "a calculated one from the Materials Project", "slab": {"atoms": 32, "thickness_A": 22.5, "surface_cell": {"a": 5.62, "b": 5.63, "gamma": 90.2}}}, "values": {"mean_surface_energy_J_per_m2": null, "ionisation_energy_eV": null, "electron_affinity_eV": null}, "ground_state": {"method": "r²SCAN", "program": "dft", "energy_above_hull_meV_per_atom": 16, "magnetic_order": "none"}, "notes_on_the_results": {"notes": ["As cut, the slab seems to have an electric field inside, from a polar cut or from charge that passes between its sides, and it wasn't relaxed. Another termination of this face needn't have one. Such a field tilts a slab's levels, and makes its energy depend on its thickness. So its figures are unreliable, and none is given as a value."], "on_the_method": {"known_error": "None applies, since it gives no value."}}, "run_times": {"this_property": ["The learned potential PET-OMat, first guess at the structure, which DFT may not use (8 atoms): 15 s on 4 vCPUs (AMD EPYC).", "The learned potential PET-OMat, screening and relaxations of candidate slabs, 6 runs (at most 128 atoms): from 37 s (1 face) to 2.5 min (14 faces) on 16 vCPUs, summing to 7.2 min.", "r²SCAN single point, 34 runs: from 22 s (16 atoms, 105 k-points) to 5.3 min (64 atoms, 48 k-points, cell with vacuum) on 16 vCPUs (AMD EPYC), summing to 68 min.", "r²SCAN single point, 8 runs: from 22 s (8 atoms, 150 k-points) to 59 s (24 atoms, 9 k-points, cell with vacuum) on 4 vCPUs (AMD EPYC), summing to 4.7 min.", "r²SCAN relaxation in a fixed cell, 6 runs (cell with vacuum): from 45 s (24 atoms, 16 k-points, 5 steps) to 3.4 min (40 atoms, 36 k-points, 5 steps) on 16 vCPUs (AMD EPYC), summing to 10 min.", "HSE06 single point with band energies, 2 runs (8 atoms, 100 k-points): 54 s (bands at 7 k-points) and 57 s (bands at 2 k-points) on 16 vCPUs (AMD EPYC).", "HSE06 single point, 3 runs: from 3.0 min (8 atoms, 100 k-points) to 11 min (24 atoms, 9 k-points, cell with vacuum) on 16 vCPUs (AMD EPYC), summing to 25 min.", "r²SCAN single point with band energies, 2 runs (8 atoms, bands at 1 k-point): 20 s (100 k-points) and 22 s (5×5×5 k-mesh) on 4 vCPUs (AMD EPYC).", "Together these used 30 vCPU-hours.", "These runs were for 11 cuts of its faces together."]}}